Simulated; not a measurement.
{"formula": "La2CuSn", "space_group": "P2_1/m", "property": "magnetic ground state among collinear orders", "method": {"name": "r²SCAN", "program": "dft", "known_error": "On metals with no moment on V to Ni or in an f shell in our tests, it told rightly whether a magnet has a net moment or is an antiferromagnet in 4 of 7, gave moments to 7 of 18 that have no magnetic order, and made weak magnets' moments several times too large. Its competing phases and elements may have used any of our builds. Put on one zero, their energies agreed within 0.13 meV per atom in nine of ten, but about one magnetic run in fifty ended in another state."}, "notes": ["The moments are spins alone, and a site's is that within a sphere whose radius is about 0.4 of its atom's shortest bond.", "A label such as La1 counts that element's sites, in the structure's order.", "The values with spin–orbit coupling rest on a further run, with no atom moved and the spins started along c. All the others leave it out.", "The polarisation is averaged over about 0.1 eV.", "r²SCAN can give a metal moments that are too large, or that the real one lacks, and can choose the wrong order."], "caution": "Some of these results are doubtful; see the notes after them.", "structure": {"cell": {"a": 6.502, "b": 4.452, "c": 8.574, "beta": 109.82}, "sites": [["La", "2e", 0.2077, 0.25, 0.4028], ["La", "2e", 0.2128, 0.25, 0.9483], ["Cu", "2e", 0.6165, 0.25, 0.7788], ["Sn", "2e", 0.6554, 0.25, 0.2926]], "relaxed_in": "r²SCAN", "starting_structure": "a calculated one from the Alexandria database"}, "values": {"magnetic_order": "ferromagnetic", "kind_of_order_is_decided_in_this_method": false, "net_moment_μB_per_formula_unit": 0.95, "magnetisation_T": 0.095, "site_moments_μB": {"La1": 0.14, "La2": 0.19}, "spin_polarisation_at_fermi_level_percent": 32, "with_spin_orbit": {"sizes_of_spin_moments_μB": {"La": 0.17}, "net_spin_moment_μB_per_formula_unit": 0.96}, "without_it_on_the_same_k_points": {"sizes_of_spin_moments_μB": {"La": 0.17}, "net_spin_moment_μB_per_formula_unit": 0.96}, "list_of_orders": [{"order": "parallel spins", "energy_meV_per_magnetic_atom": 0}, {"order": "spins opposed in none of the La2–La2 pairs at 4.18 Å and all at 7.57 Å", "energy_meV_per_magnetic_atom": 3.0}, {"order": "spins opposed in all of the La2–La2 pairs at 4.18 Å and none at 7.57 Å", "energy_meV_per_magnetic_atom": 5.7}, {"order": "no moments", "energy_meV_per_magnetic_atom": 36}]}, "ground_state": {"method": "r²SCAN", "program": "dft", "energy_above_hull_meV_per_atom": 86}, "notes_on_the_results": {"notes": ["By their coarse meshes of k-points, the list's energies can be several meV off.", "The magnetic order is undecided, since the lowest states are too close to rank with confidence. One of them has opposed spins and no net moment, and the values are for another.", "This is the lowest state found from 11 collinear starts. The list's distances and energies, per La, are from rougher runs with fewer k-points, on the structure relaxed from parallel spins. With the two compared states relaxed and with the full k-points, the best other state lies 2.3 meV per La higher."]}}